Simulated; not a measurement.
{"formula": "BaAg2In2", "space_group": "C2/c", "property": "plasma frequency and Fermi velocity", "method": {"name": "r²SCAN", "program": "The DFT code and BoltzTraP2 26.3.1", "known_error": "In our tests on 28 metals, its plasma frequencies missed the measured ones by 13% in the median and were mostly too high, most of all in the magnets Fe and FeSn, at 1.7 and 2.6 times the measured."}, "notes": ["BoltzTraP2 interpolated the bands from 4505 irreducible k-points. The sums over the Fermi surface are at 300 K, without spin–orbit coupling. The plasma frequency is Drude's, unscreened. All electrons are taken to have one mean free path λ, which isn't calculated. Correlations that make electrons heavier are left out."], "caution": "The crystal's structure or ground state is in some doubt; see the notes after the results.", "values": {"plasma_frequency_eV": 3.72, "rms_fermi_velocity_1e5_m_per_s": 5.15, "resistivity_times_mean_free_path_1e-16_ohm_m2": 19.8, "lowest_plasma_frequency_eV": 3.5, "highest_plasma_frequency_eV": 3.87, "resistivity_times_mean_free_path_along_best_axis_1e-16_ohm_m2": 18.5, "resistivity_times_mean_free_path_along_worst_axis_1e-16_ohm_m2": 22.2}, "structure": {"cell": {"a": 12.43, "b": 6.156, "c": 9.039, "beta": 126.67}, "sites": [["Ba", "4e", 0, 0.1199, 0.25], ["Ag", "8f", 0.0745, 0.3816, 0.9488], ["In", "8f", 0.21, 0.37, 0.7781]], "relaxed_in": "r²SCAN", "starting_structure": "a calculated one from the Alexandria database"}, "ground_state": {"method": "r²SCAN", "program": "dft", "energy_above_hull_meV_per_atom": 61, "magnetic_order": "none"}, "notes_on_the_results": {"notes": ["The plasma frequency is 3.87 eV along b, 3.77 at 4° from the normal to the bc plane and 3.50 at 4° from c, with a root mean square of 3.72. On their own k-mesh, these sums have 0.55 states per eV and atom at the Fermi level.", "The resistivity times λ is 18.5 × 10⁻¹⁶ Ω m² at 18° from the normal to the bc plane, 19.1 along b and 22.2 at 18° from c, with a harmonic mean of 19.8.", "The remaining notes are on the crystal's structure and ground state.", "Another structure of this formula, one built by analogy with a form of BaAu₂In₂, in space group Pnma, lies 31 meV per atom below the crystal."]}, "run_times": {"this_property": ["r²SCAN single point with band energies, 11 runs (10 atoms, 192 k-points): from 21 s (bands at 85 k-points) to 1.8 min (bands at 1,501 k-points) on 16 vCPUs (Intel Xeon), summing to 9.5 min.", "BoltzTraP2, band interpolation and Boltzmann transport, 4 runs (10 atoms, 5 bands): from 4 s (85 irreducible k-points) to 15 s (1,550 irreducible k-points) on 4 vCPUs (AMD EPYC), summing to 30 s.", "BoltzTraP2, band interpolation and Boltzmann transport (10 atoms, 5 bands, 4,505 irreducible k-points): 54 s on 32 vCPUs (AMD EPYC).", "Together these used 3.0 vCPU-hours."]}}